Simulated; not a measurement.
{"formula": "GaPaS4", "space_group": "I4_1/amd", "property": "relaxed structure and formation energy", "method": {"name": "r²SCAN", "program": "dft", "known_error": "On compounds of Pa to Cm in our tests, with or without rVV10, it missed over 50 measured formation enthalpies by 0.07 to 0.08 eV per atom and 147 volumes by 2.2% on average. Its competing phases and elements may have used any of our builds. Put on one zero, their energies agreed within 0.13 meV per atom in nine of ten, but about one magnetic run in fifty ended in another state."}, "notes": ["A learned potential took the relaxation's first steps, and DFT finished it. No distortion of lower symmetry was looked for, except any that an order of spins or orbitals brings, so the crystal may be unstable against one.", "The values with spin–orbit coupling rest on a further run, with no atom moved. All the others leave it out. With Pa to Cm we haven't tested the coupling's effect on the formation energy against measurement, and it can differ much between functionals and between programs.", "The hull is built from a list of measured and predicted phases of these elements, in the same method. Most of those were relaxed by a learned potential and then loosely by DFT, which in a few left the potential's cell as it was.", "In our tests the cohesive energies of Th to Cm missed by up to 1 eV per atom.", "Our list of phases has no other structure of this formula, so none was compared.", "Few compounds of Pa have been made, so a missing competing phase is likelier than usual.", "Protactinium has no stable isotope, so this crystal is radioactive.", "The gap in r²SCAN is typically 20 to 30% too narrow, by our tests."], "values": {"formation_energy_eV_per_atom": -1.305, "energy_above_hull_meV_per_atom": 64, "cohesive_energy_eV_per_atom": 4.81, "band_gap_eV": 1.14, "gap_is_direct": false, "least_direct_gap_eV": 1.24, "density_g_per_cm3": 4.93, "volume_Å3_per_atom": 24.07, "magnetic_order": "none", "formation_energy_with_spin_orbit_eV_per_atom": -1.315, "band_gap_with_spin_orbit_eV": 1.09, "least_direct_gap_with_spin_orbit_eV": 1.17, "dimensions_of_bonding": 3, "is_polar": false, "nearest_neighbours_Å": {"Ga–S": 2.25, "Pa–S": 2.72}, "neighbours": {"Ga": "4 S at 2.25 Å [GaS₄, with angles of 89 and 121°]", "Pa": "8 S (4 at 2.72 and 4 at 2.83 Å)", "S": "1 Ga at 2.25 Å and 2 Pa at 2.72 and 2.83 Å"}, "shortest_distances_of_other_pairs_Å": {"Ga–Pa": 3.95}, "lowest_mixture_of_other_formulas": [{"formula": "Pa2S5", "space_group": "C2/c", "share_of_atoms": 0.583, "formation_energy_eV_per_atom": -1.766, "structure_is_from": "Alexandria"}, {"formula": "Ga2S3", "space_group": "Cc", "share_of_atoms": 0.417, "formation_energy_eV_per_atom": -0.813, "structure_is_from": "the Materials Project"}], "energy_above_that_mixture_meV_per_atom": 64}, "structure": {"origin_choice": 2, "cell": {"a": 8.546, "c": 7.909}, "sites": [["Ga", "4a", 0, 0.75, 0.125], ["Pa", "4b", 0, 0.25, 0.375], ["S", "16h", 0, 0.0655, 0.6717]], "relaxed_in": "r²SCAN", "before_relaxation": {"source": "a calculated one from the Alexandria database", "space_group": "I4_1/amd", "origin_choice": 2, "cell": {"a": 8.587, "c": 7.948}, "sites": [["Ga", "4a", 0, 0.75, 0.125], ["Pa", "4b", 0, 0.25, 0.375], ["S", "16h", 0, 0.0655, 0.6691]]}}, "notes_on_the_results": {"notes": ["Through its 4 S, Ga shares edges with 2 Pa, and corners with 4 Pa. Through its 8 S, Pa shares edges with 2 Ga and 4 Pa, and corners with 4 Ga.", "The formation energy is relative to α-Ga, tetragonal Pa and orthorhombic S₈.", "No moments survive from a start with parallel spins.", "The band gap is indirect, from a point near k = (0, 0, 0.32) to a point near k = (0, 0, 0.64). At their nearest, the two edges' k-points lie 0.26 Å⁻¹ apart. The least direct gap lies at Γ. Here k is in the reciprocal axes of the conventional cell."]}, "run_times": {"relaxation_and_ground_state": ["The learned potential PET-MAD, first guess at the structure, which DFT may not use (12 atoms): 15 s on 4 vCPUs (AMD EPYC).", "r²SCAN single point, 3 runs (12 atoms): from 10 s (3×3×3 k-mesh) to 23 s (32 k-points, spin-polarised) on 4 vCPUs (Intel Xeon), summing to 52 s.", "r²SCAN relaxation (12 atoms, 32 k-points, 5 steps): 21 s on 4 vCPUs (Intel Xeon).", "r²SCAN single point with band energies, 2 runs (12 atoms, 32 k-points): 16 s (bands at 13 k-points) and 21 s (bands at 37 k-points) on 4 vCPUs (Intel Xeon).", "r²SCAN+SOC single point with band energies (12 atoms, 3×3×3 k-mesh, bands at 9 k-points): 9 s on 16 vCPUs (Intel Xeon).", "Together these used 11 vCPU-minutes."]}}